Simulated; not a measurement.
{"formula": "Rb3CrF6", "space_group": "Fm-3m", "property": "refractive index and optical absorption", "method": {"name": "r²SCAN+U by independent particles, moved to HSE06's gap, without excitons, local fields, phonons or spin–orbit coupling", "program": "dft", "known_error": "We have no test on magnets, and in our tests on 54 other crystals with direct gaps over 1.2 eV, it missed the refractive index measured below the gap by 3% on average."}, "notes": ["In a magnet one shift for all transitions is crude, and those within an ion's own shell, which colour many such crystals, are missing.", "The onsets share the error of HSE06's gap. In our tests on 44 magnetic insulators of 3d metals, HSE06 missed the measured gap, mostly an edge of absorption, by 0.7 eV on average, and was usually too wide.", "The remaining notes are on the crystal's structure and ground state.", "In our tests on five chlorides and bromides, the gap in r²SCAN with a U was up to 1.5 eV too narrow. We have tested no fluoride, whose gap may be several eV too narrow.", "r²SCAN+U can choose the wrong magnetic order, or give one to a crystal that really has none."], "caution": "The crystal's structure or ground state is in some doubt; see the notes after the results.", "values": {"refractive_index_at_long_wavelengths": 1.45, "electronic_permittivity": 2.1, "refractive_index_at_589_nm": 1.46, "abbe_number": 86, "onset_of_direct_absorption_at_1_per_μm_eV": 8.63, "onset_above_band_gap_eV": 2.59, "onset_of_direct_absorption_at_10_per_μm_eV": 8.87, "direct_absorption_at_589_nm_per_μm": 0, "efficiency_of_an_ideal_solar_cell_0.5_μm_thick_by_direct_absorption_percent": 0.0}, "structure": {"cell": {"a": 9.035}, "sites": [["Rb", "4a", 0, 0, 0], ["Rb", "8c", 0.25, 0.25, 0.25], ["Cr", "4b", 0.5, 0.5, 0.5], ["F", "24e", 0.2884, 0, 0]], "relaxed_in": "r²SCAN+U (U = 1 eV on Cr)", "starting_structure": "a calculated one from the Materials Cloud three-dimensional crystals database, as copied in the data set Massive Atomic Diversity"}, "ground_state": {"method": "r²SCAN+U", "program": "dft", "energy_above_hull_meV_per_atom": 13, "magnetic_order": "ferromagnetic", "kind_of_order_is_decided_in_this_method": false}, "notes_on_the_results": {"notes": ["Every transition is moved up by 1.74 eV, which makes the least direct gap 6.04 eV, as in HSE06. That is also its band gap.", "The transition across r²SCAN+U's least direct gap, at X, is forbidden or nearly so: its Kane energy 2|p|²/m is under 0.01 eV. The first transition at that point whose mean Kane energy is 1 eV or more lies 2.86 eV higher.", "Direct absorption that is under 1 per μm, but can still matter in a thick piece, begins at the least direct gap of 6.04 eV.", "Up to 13 eV, the mean ε₂, smoothed, has 5 peaks, of which the lowest in energy and the most prominent are 2.0 at 9.0 eV, 2.7 at 9.9 eV, 1.6 at 11.4 eV and 2.2 at 12.8 eV.", "The remaining notes are on the crystal's structure and ground state.", "The crystal lies 13 meV per atom above another structure of this formula, one built by analogy with a form of Na₃CrF₆, in space group P2_1/c.", "The magnetic order is undecided, since the lowest states are too close to rank with confidence."]}, "run_times": {"this_property": ["HSE06 single point with band energies (10 atoms, 3×3×3 k-mesh, bands at 3 k-points, spin-polarised): 17 s on 16 vCPUs (AMD EPYC).", "r²SCAN+U single point with independent-particle optics, 2 runs (10 atoms, 6×6×6 k-mesh, spin-polarised): 18 s (1 k-point for the optics, 26 empty bands) and 98 s (42 empty bands) on 4 vCPUs (AMD EPYC).", "Together these used 12 vCPU-minutes."]}}